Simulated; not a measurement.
{"reaction": "Rh(acac)(cod) + NH3 → Rh(NH2)(cod) + Hacac", "what": "Exchange of acac in (acetylacetonato)(1,5-cyclooctadiene)rhodium with NH3, in the gas", "ligands": {"acac": "acetylacetonato", "cod": "1,5-cyclooctadiene", "NH2": "amido"}, "about": "Each species is calculated as one uncharged molecule in vacuum, in its lowest form found, whatever its form in a real solid, liquid or vapour. Molecules are chosen to fill series, and some have never been made.", "series": ["Exchange of acac in M(acac)(cod) with NH3, in the gas", "Exchange of X in Rh(cod)X with NH3, in the gas"], "method": {"program": "The DFT code, in Gaussian basis sets, with all electrons and scalar relativity (X2C).", "structures": "Shapes, conformers and spins were searched with the learned potential OrbMol-v2. The lowest few of each spin were then relaxed in PBE0-D3(BJ), which also gave the harmonic vibrations. That used x2c-TZVPPall on C and H, and the energies' basis on other atoms.", "energies": "Single points on those structures, each with a search for lower electronic states, in x2c-TZVPPall (quadruple zeta from K on) with added diffuse functions, and with no counterpoise correction. Open shells are unrestricted, and so is a singlet where that lowers it. Each species has the spin that is lowest in ωB97M-V, which is the main method. ωB97M(2) is a double hybrid. Its second-order term can fail badly for a partly filled d shell, above all in the first row.", "CCSD(T)": "On restricted Hartree–Fock orbitals, in x2c-TZVPPall, plus MP2's change on going to x2c-QZVPPall with added diffuse functions. Hf to Hg instead have cc-pwCVTZ-PP and cc-pwCVQZ-PP, with core potentials. The valence is correlated, with any shells just under it, and the rest is frozen. It isn't extrapolated to a complete basis.", "thermal_terms": "An ideal gas at 1 bar, of rigid rotors with PBE0-D3(BJ)'s unscaled harmonic vibrations. The entropy of modes under about 100 cm⁻¹ is damped by Grimme's formula. Only one conformer counts, so entropies and free energies of floppy molecules are rough. All the methods share these terms, and the spin–orbit shift.", "charges_and_bond_orders": "Intrinsic charges and spin populations come from the DFT code's own form of intrinsic atomic orbitals, and bond orders are Wiberg–Mayer indices in similar orbitals.", "spin_orbit_coupling": "Its shift is that of self-consistent two-component PBE0, in a triple-zeta basis with spin–orbit core potentials on heavy atoms. A light degenerate radical has its first-order lowering instead, and a free F, Cl or Br atom has its hydride's shift plus that lowering (an atom's from the DFT code's built-in PBE atom)."}, "check_against_measurements": "This reaction counts as unchecked, as the check had too few cases like it. On 30 measured exchange enthalpies (nearly all the mean, per ligand, of replacing all of a centre's halides, methyls or hydrides with HF or water), ωB97M-V is off by a mean of 5 kJ/mol (11%), and passes the marks that were set beforehand.", "check_of_the_search": "Of 139 random reactions that were searched again, with 2.5 times the effort and other random starts, 0 of 263 species and 2 of 32 saddles came out over 4 kJ/mol lower. The largest fall in a barrier was 41 kJ/mol (13%). The reaction enthalpies moved by a mean of 0.1 kJ/mol (0.04%). That leaves out 1 whose repeat hadn't ended.", "products_less_reactants": {"enthalpy_at_298_K_kJ_per_mol": {"ωB97M-V": 182.3, "PBE0-D3(BJ)": 169.1, "r²SCAN-D4": 176.3, "ωB97M(2)": 189.9, "CCSD(T)": 184.2}, "agreement": "The 5 values agree on its sign. They span 21 kJ/mol, or 11% of ωB97M-V's.", "its_parts_kJ_per_mol": {"ωB97M-V electronic energy": 187.1, "spin–orbit shift": -0.1, "PBE0-D3(BJ) zero-point energy": -1.3, "heating to 298 K": -3.4}, "PBE0-D3(BJ)_entropy_at_298_K_J_per_mol_K": 61, "ωB97M-V_Gibbs_energy_at_1_bar_kJ_per_mol": {"298 K": 164, "500 K": 150, "700 K": 135}, "D3(BJ)_dispersion's_part_of_PBE0's_value_kJ_per_mol": 9.4}, "barrier": {"path": "One step, in the reactant's spin, in which one molecule of the co-reactant binds to the centre, and passes a hydrogen to the leaving ligand's donor atom. No other mechanism was searched, and one may be faster. Any complex of the two reactants isn't calculated here. Where a Lewis acid meets a base such as NH3 or H2O, the barrier from their complex can be higher by 100 kJ/mol or more.", "no_result": "In 32 tries the learned potential OrbMol-v2 found no saddle point that joins these reactants and products. That doesn't show that there is none."}, "species": [{"species": "Rh(acac)(cod)", "name": "(acetylacetonato)(1,5-cyclooctadiene)rhodium", "formula": "C13H19O2Rh", "spin": "singlet", "spins_tried": ["singlet", "triplet"], "starts_relaxed": {"by the learned potential": 54, "by DFT, until clearly higher": 2}, "in_PBE0-D3(BJ)": {"bonds_to_the_centre": [{"ligand": "acac", "count": 1, "binds": "by 2 of its 2 possible donor atoms", "distances_Å": {"Rh–O": [2.04, 2.04]}, "sum_of_those_bonds'_orders": 0.68, "ligand's_intrinsic_charge_e": -0.52}, {"ligand": "cod", "count": 1, "binds": "by 4 of its 4 possible donor atoms", "distances_Å": {"Rh–C": [2.087, 2.087, 2.103, 2.103]}, "sum_of_those_bonds'_orders": 2.07, "ligand's_intrinsic_charge_e": -0.15}], "angles_degrees": {"O–Rh–O": [91], "O–Rh–cod": [134]}, "centre's_charge_e": {"intrinsic": 0.67, "Bader": 0.69}, "dipole_moment_D": 0.66, "highest_filled_level_eV": -5.79, "orbital_gap_eV": 4.77, "zero_point_energy_kJ_per_mol": 779.6, "entropy_at_298_K_J_per_mol_K": 527, "strongest_harmonic_infrared_bands_[cm⁻¹,km/mol]": [[1449, 136], [1506, 83], [1574, 352], [1645, 611], [3017, 99]], "atoms_Å": "Rh 0.000 0.000 0.000; C 3.220 -1.672 -2.330; C 2.479 -1.123 -1.146; O 1.283 -0.783 -1.380; C 3.141 -1.035 0.082; C 2.604 -0.551 1.278; C 3.471 -0.529 2.504; O 1.431 -0.110 1.450; H 2.703 -2.563 -2.693; H 4.252 -1.926 -2.097; H 3.199 -0.938 -3.137; H 4.167 -1.373 0.108; H 4.457 -0.952 2.326; H 2.975 -1.084 3.303; H 3.577 0.502 2.847; C -2.033 2.227 0.301; C -1.660 2.154 -1.182; C -1.109 0.808 -1.573; C -1.660 -0.428 -1.219; C -2.942 -0.585 -0.430; C -2.669 -0.726 1.069; C -1.445 0.034 1.506; C -1.135 1.350 1.146; H -1.957 3.260 0.645; H -3.075 1.938 0.452; H -0.885 2.896 -1.391; H -2.517 2.422 -1.814; H -0.441 0.817 -2.429; H -1.367 -1.282 -1.824; H -3.599 0.264 -0.626; H -3.479 -1.467 -0.787; H -2.498 -1.780 1.302; H -3.545 -0.423 1.656; H -0.954 -0.357 2.393; H -0.420 1.871 1.777"}}, {"species": "NH3", "name": "ammonia", "formula": "H3N", "smiles": "N", "spin": "singlet"}, {"species": "Rh(NH2)(cod)", "name": "amido(1,5-cyclooctadiene)rhodium", "formula": "C8H14NRh", "spin": "singlet", "spins_tried": ["singlet", "triplet"], "starts_relaxed": {"by the learned potential": 54, "by DFT, until clearly higher": 4}, "in_PBE0-D3(BJ)": {"bonds_to_the_centre": [{"ligand": "NH2", "count": 1, "distances_Å": {"Rh–N": 1.947}, "bond_order": 0.73, "relaxed_force_constant_N_per_m": 271, "ligand's_intrinsic_charge_e": -0.43}, {"ligand": "cod", "count": 1, "binds": "by 4 of its 4 possible donor atoms", "distances_Å": {"Rh–C": [2.034, 2.059, 2.123, 2.145]}, "sum_of_those_bonds'_orders": 2.16, "ligand's_intrinsic_charge_e": -0.2}], "angles_degrees": {"N–Rh–cod": [144]}, "centre's_charge_e": {"intrinsic": 0.63, "Bader": 0.56}, "dipole_moment_D": 1.82, "highest_filled_level_eV": -5.66, "orbital_gap_eV": 4.35, "zero_point_energy_kJ_per_mol": 546.1, "entropy_at_298_K_J_per_mol_K": 413, "strongest_harmonic_infrared_bands_[cm⁻¹,km/mol]": [[578, 49], [594, 61], [3017, 90], [3065, 73], [3102, 61]], "atoms_Å": "Rh 0.000 0.000 0.000; N -0.727 -1.490 1.021; H -0.201 -2.337 1.211; H -1.138 -1.213 1.909; C 2.021 -0.862 -1.938; C 1.608 0.500 -2.515; C 0.404 1.082 -1.808; C 0.511 1.935 -0.710; C 1.799 2.412 -0.088; C 2.751 1.256 0.222; C 1.993 -0.023 0.518; C 1.705 -1.003 -0.473; H 3.087 -1.049 -2.119; H 1.480 -1.653 -2.463; H 1.387 0.387 -3.578; H 2.439 1.206 -2.455; H -0.520 1.109 -2.379; H -0.358 2.559 -0.495; H 1.543 2.920 0.845; H 2.289 3.163 -0.719; H 3.438 1.085 -0.610; H 3.376 1.515 1.079; H 2.080 -0.389 1.538; H 1.625 -2.033 -0.133"}}, {"species": "Hacac", "name": "acetylacetone (enol)", "formula": "C5H8O2", "smiles": "CC(=O)/C=C(/C)O", "spin": "singlet"}], "run_times": ["search over shapes, conformers and spins, with the learned potential OrbMol-v2, 4 runs (4 to 35 atoms): 11 to 341 s each on 4 vCPUs (AMD EPYC).", "PBE0-D3(BJ) relaxations and vibrations, in the DFT code (35 atoms): 550 s on 16 vCPUs (AMD EPYC).", "single points in four functionals, with PBE0's charges and bond orders, in the DFT code (35 atoms): 467 s on 16 vCPUs (AMD EPYC).", "PBE0-D3(BJ) relaxations and vibrations, in the DFT code, 2 runs (4 to 15 atoms): 7 to 47 s each on 4 vCPUs (AMD EPYC).", "single points in four functionals, with PBE0's charges and bond orders, in the DFT code, 2 runs (4 to 15 atoms): 15 to 66 s each on 4 vCPUs (AMD EPYC).", "PBE0-D3(BJ) relaxations and vibrations, in the DFT code (24 atoms): 799 s on 8 vCPUs (AMD EPYC).", "single points in four functionals, with PBE0's charges and bond orders, in the DFT code (24 atoms): 567 s on 8 vCPUs (AMD EPYC).", "PBE0 single points without and with spin–orbit coupling, in the DFT code (35 atoms): 34 s on 16 vCPUs (AMD EPYC).", "CCSD(T) in a triple-zeta basis, and MP2 in a quadruple-zeta one, in the DFT code, 2 runs (24 to 35 atoms): 32 to 131 s each on one H200.", "PBE0 single points without and with spin–orbit coupling, in the DFT code, 2 runs (4 to 15 atoms): 3 to 7 s each on 4 vCPUs (AMD EPYC).", "CCSD(T) in a triple-zeta basis, and MP2 in a quadruple-zeta one, in the DFT code (4 atoms): 3 s on 4 vCPUs (AMD EPYC).", "PBE0 single points without and with spin–orbit coupling, in the DFT code (24 atoms): 44 s on 8 vCPUs (AMD EPYC).", "CCSD(T) in a triple-zeta basis, and MP2 in a quadruple-zeta one, in the DFT code (15 atoms): 54 s on 16 vCPUs (AMD EPYC).", "search for the saddle point, with the learned potential OrbMol-v2 (39 atoms): 1,575 s on 4 vCPUs (AMD EPYC)."]}